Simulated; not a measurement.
{"formula": "CuPtAsS2", "space_group": "Cmc2_1", "property": "Seebeck coefficient against doping and temperature", "of": {"carriers": "electrons"}, "method": {"name": "Boltzmann equation at a constant relaxation time, on HSE06's bands with spin–orbit coupling, as our own script fitted them to its levels and r²SCAN's", "program": "The DFT code and BoltzTraP2 26.3.1", "known_error": "In our tests on five undoped semimetals at 300 K, it had the wrong sign in two, and missed the measured coefficients by 8 to 79 μV/K, while it gave another, Fe₂VAl, a false gap of about 1 eV. In later tests with the DFT code on ScAs and WSi₂, whose bands overlap by over 1 eV, it had the right signs, and missed their small coefficients by up to 7 μV/K. Our only test on a doped crystal whose bands overlap by over 0.1 eV in r²SCAN was Cu₃SbSe₄, which is really a semiconductor, and there it missed measured coefficients by up to 370 μV/K."}, "notes": ["BoltzTraP2 interpolated the bands from 317 k-points that symmetry leaves distinct, and misses further points near the edges by about 2 meV.", "Each mass is that of one parabolic band with as many electrons and the same conductivity or Seebeck coefficient. Those are of the electrons alone, and count the undoped crystal's own among them.", "The values without an axis are for grains of all orientations side by side.", "While one sign of carrier conducts, the coefficient depends on how the relaxation time changes with energy, and not on its length. The second set of values has scattering in proportion to the density of states, which in doped crystals missed measurements by more, nearly always falling short, and sometimes had the wrong sign.", "Doping only moves the Fermi level in the static crystal's bands, which is crude at 10²¹ per cm³. Phonon drag and polarons are left out, and whether the crystal can be so doped or so heated isn't calculated.", "The remaining notes are on the crystal's structure and ground state.", "r²SCAN puts Cu's and Ag's filled d levels too high, so such a compound's gap is typically 0.6 to 1.1 eV too narrow, and can close."], "caution": "Some of these results are doubtful; see the notes after them.", "structure": {"cell": {"a": 3.767, "b": 15.825, "c": 5.871}, "sites": [["Cu", "4a", 0, 0.0515, 0], ["Pt", "4a", 0, 0.3236, -0.013], ["As", "4a", 0, 0.2672, 0.5964], ["S", "4a", 0, 0.0822, 0.3752], ["S", "4a", 0, 0.383, 0.3662]], "relaxed_in": "r²SCAN", "starting_structure": "a measured one from the Crystallography Open Database"}, "values": {"net_doping_per_cm3": [1e+18, 1e+19, 1e+20, 1e+21], "seebeck_coefficient_microvolt_per_K": {"300 K": [-424, -236, -104, -62], "600 K": [-356, -370, -208, -109], "900 K": [-67, -280, -286, -147]}, "seebeck_coefficient_with_scattering_by_density_of_states_microvolt_per_K": {"300 K": [-354, -166, -23, 10], "600 K": [-217, -257, -86, 5], "900 K": [86, -93, -146, -25]}, "seebeck_coefficient_by_axis_microvolt_per_K": {"a": {"300 K": [-429, -240, -113, -71], "600 K": [-274, -384, -224, -119], "900 K": [10, -234, -300, -155]}, "b": {"300 K": [-428, -240, -111, -55], "600 K": [-420, -376, -210, -104], "900 K": [-153, -328, -286, -143]}, "c": {"300 K": [-417, -228, -88, -54], "600 K": [-403, -350, -186, -99], "900 K": [-126, -303, -266, -139]}}, "conductivity_over_relaxation_time_1e18_per_ohm_m_s": {"300 K": [0.079, 0.77, 6.6, 35], "600 K": [0.09, 0.59, 5.1, 32], "900 K": [0.51, 0.65, 4.0, 29]}, "conductivity_over_relaxation_time_by_axis_1e18_per_ohm_m_s": {"a": {"300 K": [0.08, 0.79, 7.1, 46], "600 K": [0.11, 0.65, 5.9, 42], "900 K": [0.74, 0.84, 4.8, 38]}, "b": {"300 K": [0.066, 0.65, 5.9, 31], "600 K": [0.075, 0.52, 4.6, 29], "900 K": [0.38, 0.54, 3.5, 25]}, "c": {"300 K": [0.09, 0.87, 6.8, 27], "600 K": [0.086, 0.59, 4.9, 25], "900 K": [0.4, 0.56, 3.5, 23]}}, "undoped_seebeck_coefficient_microvolt_per_K": {"300 K": -130, "600 K": -58, "900 K": -34}, "undoped_seebeck_coefficient_with_scattering_by_density_of_states_microvolt_per_K": {"300 K": -92, "600 K": 60, "900 K": 106}, "undoped_seebeck_coefficient_by_axis_microvolt_per_K": {"a": {"300 K": 138, "600 K": 78, "900 K": 42}, "b": {"300 K": -308, "600 K": -182, "900 K": -121}, "c": {"300 K": -391, "600 K": -182, "900 K": -95}}, "undoped_conductivity_over_relaxation_time_1e18_per_ohm_m_s": {"300 K": 0.00038, "600 K": 0.067, "900 K": 0.51}, "undoped_conductivity_over_relaxation_time_by_axis_1e18_per_ohm_m_s": {"a": {"300 K": 0.00052, "600 K": 0.096, "900 K": 0.75}, "b": {"300 K": 0.00027, "600 K": 0.049, "900 K": 0.37}, "c": {"300 K": 0.00034, "600 K": 0.056, "900 K": 0.39}}, "undoped_carriers_of_each_sign_per_cm3": {"300 K": 2700000000000000.0, "600 K": 5.9e+17, "900 K": 5.7e+18}, "fermi_level_above_the_conduction_band_bottom_eV": {"300 K": [-0.06, 0.01, 0.11, 0.27], "600 K": [-0.18, -0.07, 0.06, 0.25], "900 K": [-0.24, -0.18, -0.01, 0.21]}, "conductivity_mass_in_electron_masses": {"300 K": [0.36, 0.37, 0.43, 0.81], "600 K": [0.48, 0.48, 0.55, 0.88], "900 K": [0.67, 0.67, 0.72, 0.98]}, "seebeck_mass_in_electron_masses": {"300 K": [0.58, 0.6, 0.81, 2.1], "600 K": [0.89, 0.92, 1.1, 2.0], "900 K": [1.3, 1.3, 1.4, 2.0]}, "highest_power_factor_over_relaxation_time_1e10_W_per_m_K2_s": {"300 K": 13, "600 K": 38, "900 K": 62}, "doping_at_that_power_factor_per_cm3": {"300 K": 1e+21, "600 K": 1e+21, "900 K": 1e+21}, "seebeck_coefficient_at_that_power_factor_microvolt_per_K": {"300 K": -62, "600 K": -109, "900 K": -147}, "with_a_coefficient_of_at_least_100_microvolt_per_K": {"highest_power_factor_over_relaxation_time_1e10_W_per_m_K2_s": {"300 K": 7.2}, "doping_at_that_power_factor_per_cm3": {"300 K": 1e+20}, "seebeck_coefficient_at_that_power_factor_microvolt_per_K": {"300 K": -101}}, "gap_of_these_bands_eV": 0.43}, "ground_state": {"method": "r²SCAN", "program": "dft", "energy_above_hull_meV_per_atom": 0, "magnetic_order": "none"}, "notes_on_the_results": {"notes": ["The bands are r²SCAN's, corrected by a fit to HSE06's own levels at 42 k-points. Near the edges the fit misses a point that is left out of it by about 6 meV, on average.", "The bands have a gap of 0.43 eV, against an overlap of 0.12 eV in r²SCAN with spin–orbit coupling. HSE06 was made self-consistent on a thin k-mesh, which can widen a narrow gap by about 0.05 eV.", "Within 0.3 eV of their bottom, the conduction bands have minima at a point near k = (0.35, 0, 0.38) (4 valleys, with one spin), at a point near k = (0.35, 0, 0.4) (4 valleys, with one spin, 0.10 eV higher), at a point near k = (0.32, 0.99, 0) (2 valleys, with one spin, 0.19 eV higher), at a point near k = (0, 1, 0.38) (2 valleys, 0.20 eV higher) and further off at other points. Here k is in the reciprocal axes of the conventional cell. Valleys with a barrier of under 15 meV between them count as one. Where the coupling parts the spins, a valley that is named for a point may lie beside it.", "If the real crystal has a gap, even HSE06 may leave it too narrow or closed, since the structure was relaxed without one, which can move the bonds that set it.", "The undoped crystal's own electrons and holes change the coefficient by 10 μV/K or more up to 10¹⁸ per cm³ at 600 K and up to 10¹⁹ at 900 K, and the second set's often at heavier doping and lower temperature too. Those values hang on the gap, and on giving electrons and holes the same relaxation time.", "The undoped values hang on the gap, and the coefficient above all on the assumption that electrons and holes have the same relaxation time. At 600 and 900 K the two sets disagree even in its sign, so the bands alone don't settle it. At 300 K they hold only for a perfect crystal, since a real one's defects can outnumber so few carriers.", "The highest power factor is sought among the dopings of 10¹⁷ to 10²¹ per cm³ that give the coefficient the carriers' own sign, and leave the Fermi level within 0.5 eV of the gap. At 300, 600 and 900 K it is still rising at one of those limits. At 300 K its coefficient is under 100 μV/K in size, so the carriers' own conduction of heat would leave a poor thermoelectric."]}, "run_times": {"this_property": ["r²SCAN+SOC single point with band energies, 10 runs (10 atoms, 360 k-points): from 44 s (bands at 4 k-points) to 83 s (bands at 81 k-points) on 16 vCPUs (AMD EPYC), summing to 9.7 min.", "Gaussian-process model of a hybrid's correction to the bands, 3 runs: 2 s each on 4 vCPUs (Intel Xeon), summing to 6 s.", "HSE06+SOC single point with band energies, 3 runs (10 atoms, 36 k-points, light settings): from 2.8 min to 3.2 min (both of those: bands at 9 k-points) on 16 vCPUs (AMD EPYC), summing to 9.0 min.", "BoltzTraP2, band interpolation and Boltzmann transport (10 atoms, 12 bands, 317 irreducible k-points): 5 s on 4 vCPUs (Intel Xeon).", "BoltzTraP2, band interpolation and search for valleys (10 atoms, 12 bands, 317 irreducible k-points): 3 s on 4 vCPUs (Intel Xeon).", "Together these used 5.0 vCPU-hours."]}}